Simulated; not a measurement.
{"material": "amorphous Ti₀.₆Be₀.₄O₁.₁₆N₀.₂₉ on 4H-SiC", "family": "amorphous insulators on GaN and silicon carbide", "design": {"channel": "4H-SiC", "host": "Ti", "guest": "Be", "share": 0.4, "nitrogen": 0.2}, "what": "one cell of amorphous Ti₀.₆Be₀.₄O₁.₁₆N₀.₂₉", "formula": "Be19Ti29N14O56", "method": "Quenched from the melt with the learned potential PET-MAD, which also gave the vibrations, and relaxed with its cell in r²SCAN (our DFT code). The gap with vibrations is from one snapshot, so its difference from the gap at rest is noisy. A gap is at Γ. It passes over one filled level for every 20 anions, and up to as many empty ones that are spread over fewer than ten atoms. The optical permittivity is from r²SCAN in VASP.", "check_against_measurements": {"summary": "Barriers for holes were compared with 18 photoemission values from three groups, mostly of simple oxides on GaN. A change of insulator within one group's values was 0.63 eV off, against 1.03 eV for predicting no change, but among the metal oxides alone it was hardly better than predicting no change. Barriers for electrons failed the same check (1.6 eV off, no better than no change), and oxynitrides, the interface's own dipole and the other properties are unchecked.", "properties": {"barrier for holes": {"bar": "missed, with an error in a change of 0.63 eV, where 0.5 was allowed and predicting no change gives 1.03", "least_change_taken_as_resolved": "0.65 eV"}}, "failed": {"barrier for electrons": "an error in a change of 1.63 eV, against a bar of 0.50 and 1.60 for predicting no change"}}, "known_limit": "Against 12 measured cases on GaN and SiC, ten of this method's conduction edges were within about 0.8 eV, as often high as low. MgO's was about 3 eV too low, and that of an oxide of Al and Ti 1.5 eV too high. So a change in the barrier for electrons between insulators was no better than predicting none.", "caveats": ["By our own rule, a cell is partly crystallised if its cations' strongest Bragg peak is over half a perfect crystal's. Glassy ones have 0.15 to 0.4 of it, and some lie between.", "The hybrid's gaps of these glasses can miss those of real films by about 2 eV either way. Silica's is 9.9 eV against a measured 8.9 (Afanas'ev and Stesmans, 2000), and MgO's barriers on GaN are 2.3 eV for holes and 0.1 for electrons, against a measured 1.2 and 2.8 (Supardan and colleagues, 2019)."], "quench_ps": 15.0, "partly_crystallised": false, "density_g_cm3": 3.32, "optical_permittivity_zz": 5.205, "gap_ev": {"r2scan": 2.61, "hse06": 3.636, "dielectric_dependent_pbe0": 3.894, "dielectric_dependent_pbe0_with_vibrations": 3.608}, "cations": {"Be": {"anions_around": 3.632, "median_bond_angstrom": 1.624}, "Ti": {"anions_around": 5.345, "median_bond_angstrom": 1.952}}, "largest_force_left_ev_angstrom": 0.033, "structure_from_learned_potential": {"lattice_angstrom": [[10.993, 0.0, 0.0], [0.0, 10.993, 0.0], [0.0, 0.0, 10.993]], "sites_fractional": [["N", 0.8461, 0.8242, 0.379], ["O", 0.9752, 0.9232, 0.1468], ["N", 0.4911, 0.327, 0.5384], ["O", 0.8305, 0.3614, 0.3183], ["O", 0.1318, 0.0826, 0.5627], ["O", 0.5181, 0.5392, 0.8921], ["O", 0.0661, 0.6843, 0.0508], ["Ti", 0.1008, 0.2367, 0.6433], ["Ti", 0.8966, 0.9642, 0.2974], ["O", 0.7342, 0.2153, 0.491], ["O", 0.0316, 0.4108, 0.6674], ["N", 0.8236, 0.9539, 0.7002], ["O", 0.3573, 0.5558, 0.4651], ["N", 0.1692, 0.6299, 0.5832], ["Ti", 0.8127, 0.4346, 0.9958], ["O", 0.0127, 0.2423, 0.4755], ["Ti", 0.5605, 0.7807, 0.1834], ["Be", 0.5316, 0.95, 0.9817], ["Ti", 0.8591, 0.8552, 0.5661], ["Ti", 0.9024, 0.656, 0.3651], ["O", 0.2004, 0.8852, 0.6777], ["Ti", 0.661, 0.318, 0.6141], ["Ti", 0.5486, 0.392, 0.1799], ["Be", 0.899, 0.3591, 0.7261], ["Ti", 0.2192, 0.6179, 0.3782], ["Ti", 0.0738, 0.5211, 0.1497], ["Be", 0.4352, 0.239, 0.4361], ["O", 0.5436, 0.8358, 0.3532], ["O", 0.2885, 0.5948, 0.9884], ["Be", 0.3478, 0.5798, 0.1261], ["Be", 0.8746, 0.9595, 0.846], ["Be", 0.1217, 0.2873, 0.1076], ["O", 0.311, 0.4673, 0.7539], ["O", 0.2923, 0.0259, 0.2861], ["Ti", 0.0318, 0.8396, 0.009], ["Ti", 0.6633, 0.1374, 0.3571], ["Be", 0.7855, 0.4734, 0.4003], ["O", 0.1038, 0.5904, 0.8256], ["N", 0.3672, 0.9578, 0.541], ["O", 0.1374, 0.4074, 0.0129], ["Ti", 0.73, 0.7424, 0.9314], ["N", 0.3771, 0.9573, 0.8876], ["Be", 0.6652, 0.8542, 0.4359], ["N", 0.9259, 0.5251, 0.4704], ["N", 0.5843, 0.1066, 0.9568], ["Be", 0.7518, 0.5814, 0.1602], ["O", 0.1465, 0.4477, 0.4405], ["O", 0.6692, 0.4696, 0.102], ["O", 0.7041, 0.7759, 0.5509], ["Ti", 0.3346, 0.5897, 0.6394], ["Ti", 0.0932, 0.4125, 0.8468], ["Be", 0.0354, 0.0997, 0.4551], ["Be", 0.0607, 0.5125, 0.558], ["O", 0.2246, 0.1967, 0.1593], ["N", 0.0434, 0.3645, 0.2193], ["O", 0.3194, 0.2691, 0.368], ["O", 0.6293, 0.8624, 0.9276], ["Ti", 0.6327, 0.5325, 0.7742], ["O", 0.6697, 0.1505, 0.7034], ["O", 0.7639, 0.5884, 0.3037], ["Be", 0.1688, 0.6589, 0.9406], ["Ti", 0.3757, 0.9085, 0.3736], ["O", 0.5398, 0.8997, 0.6822], ["O", 0.6847, 0.4527, 0.4983], ["O", 0.5112, 0.9178, 0.1184], ["O", 0.7563, 0.5589, 0.8979], ["Ti", 0.3928, 0.3113, 0.7082], ["Be", 0.6886, 0.1142, 0.8461], ["O", 0.353, 0.7193, 0.7406], ["O", 0.8157, 0.0923, 0.9052], ["O", 0.1691, 0.7983, 0.8897], ["O", 0.8145, 0.2774, 0.0838], ["O", 0.8782, 0.8272, 0.9215], ["Ti", 0.4338, 0.1271, 0.8792], ["O", 0.5154, 0.575, 0.6292], ["Be", 0.8882, 0.3601, 0.1878], ["O", 0.9309, 0.3662, 0.876], ["Ti", 0.5203, 0.0384, 0.5799], ["O", 0.0411, 0.1656, 0.0548], ["O", 0.7669, 0.4115, 0.7086], ["Ti", 0.1294, 0.0536, 0.1649], ["O", 0.91, 0.0202, 0.4848], ["O", 0.5284, 0.4766, 0.3121], ["O", 0.2529, 0.3004, 0.5936], ["Ti", 0.9879, 0.1543, 0.8945], ["O", 0.2447, 0.5537, 0.2261], ["Ti", 0.8165, 0.0969, 0.6156], ["O", 0.9171, 0.2063, 0.6998], ["N", 0.599, 0.2256, 0.2139], ["Be", 0.2431, 0.3456, 0.4578], ["O", 0.4323, 0.1331, 0.7052], ["Ti", 0.521, 0.4842, 0.479], ["O", 0.6675, 0.994, 0.4898], ["O", 0.5548, 0.368, 0.746], ["N", 0.7594, 0.0522, 0.2391], ["N", 0.3753, 0.2849, 0.8828], ["O", 0.4446, 0.6782, 0.1602], ["O", 0.4094, 0.4346, 0.0962], ["O", 0.7042, 0.7098, 0.1037], ["Ti", 0.1172, 0.7307, 0.7105], ["Be", 0.6348, 0.7936, 0.6707], ["Ti", 0.9902, 0.3767, 0.3849], ["Be", 0.2951, 0.169, 0.2753], ["O", 0.0497, 0.0574, 0.3155], ["Be", 0.2213, 0.9819, 0.5805], ["O", 0.4974, 0.1135, 0.4169], ["N", 0.1239, 0.2406, 0.8105], ["Ti", 0.3694, 0.8811, 0.7291], ["O", 0.9702, 0.761, 0.6428], ["O", 0.6662, 0.7013, 0.7678], ["O", 0.275, 0.7787, 0.3705], ["Ti", 0.3797, 0.4623, 0.9311], ["Be", 0.2547, 0.8998, 0.9454], ["O", 0.0534, 0.6359, 0.294], ["N", 0.8964, 0.5125, 0.1103], ["Ti", 0.7019, 0.1492, 0.1005], ["O", 0.1849, 0.9351, 0.0617], ["O", 0.0182, 0.9967, 0.8734]]}, "structure_after_r2scan": {"lattice_angstrom": [[11.153, -0.152, -0.194], [-0.152, 10.837, 0.023], [-0.194, 0.023, 10.977]], "sites_fractional": [["N", 0.8939, 0.8139, 0.3822], ["O", 0.9796, 0.9199, 0.1443], ["N", 0.4904, 0.3234, 0.5436], ["O", 0.8261, 0.3589, 0.3193], ["O", 0.1267, 0.078, 0.5679], ["O", 0.5242, 0.5601, 0.8879], ["O", 0.0692, 0.6814, 0.0459], ["Ti", 0.0985, 0.2344, 0.6482], ["Ti", 0.9047, 0.9594, 0.2918], ["O", 0.735, 0.2173, 0.4944], ["O", 0.0312, 0.4084, 0.6685], ["N", 0.8025, 0.9381, 0.6978], ["O", 0.3591, 0.5536, 0.4619], ["N", 0.1752, 0.6299, 0.5854], ["Ti", 0.8122, 0.4371, 0.9966], ["O", 0.0097, 0.2392, 0.4792], ["Ti", 0.5577, 0.7801, 0.1893], ["Be", 0.5255, 0.9452, 0.9789], ["Ti", 0.8678, 0.8452, 0.5559], ["Ti", 0.9099, 0.6456, 0.3468], ["O", 0.2126, 0.8866, 0.6801], ["Ti", 0.6655, 0.3199, 0.6168], ["Ti", 0.5475, 0.3843, 0.1739], ["Be", 0.8999, 0.355, 0.7251], ["Ti", 0.2223, 0.6115, 0.372], ["Ti", 0.0728, 0.5189, 0.1485], ["Be", 0.4339, 0.2409, 0.433], ["O", 0.53, 0.8404, 0.3584], ["O", 0.2926, 0.5966, 0.9872], ["Be", 0.3484, 0.5705, 0.1262], ["Be", 0.8675, 0.9527, 0.843], ["Be", 0.1103, 0.2865, 0.1107], ["O", 0.3247, 0.4738, 0.7494], ["O", 0.2822, 0.0276, 0.2827], ["Ti", 0.0329, 0.8391, 0.0019], ["Ti", 0.6661, 0.1362, 0.3566], ["Be", 0.7818, 0.473, 0.4004], ["O", 0.1101, 0.587, 0.8252], ["N", 0.3662, 0.9694, 0.5398], ["O", 0.1293, 0.4084, 0.019], ["Ti", 0.7229, 0.7442, 0.9337], ["N", 0.3813, 0.9562, 0.8914], ["Be", 0.6325, 0.8626, 0.456], ["N", 0.9297, 0.526, 0.4655], ["N", 0.5874, 0.1081, 0.9542], ["Be", 0.7399, 0.5809, 0.1616], ["O", 0.1454, 0.4457, 0.4434], ["O", 0.6673, 0.4646, 0.0986], ["O", 0.7086, 0.7809, 0.5408], ["Ti", 0.3411, 0.5966, 0.634], ["Ti", 0.0866, 0.4125, 0.8514], ["Be", 0.0298, 0.0963, 0.4599], ["Be", 0.0652, 0.5118, 0.5577], ["O", 0.2161, 0.2026, 0.162], ["N", 0.0344, 0.3612, 0.2206], ["O", 0.3121, 0.268, 0.3768], ["O", 0.6254, 0.8649, 0.9264], ["Ti", 0.6336, 0.5431, 0.7692], ["O", 0.665, 0.1489, 0.7014], ["O", 0.7561, 0.5869, 0.3042], ["Be", 0.1718, 0.6581, 0.9417], ["Ti", 0.3698, 0.9136, 0.3745], ["O", 0.5468, 0.9093, 0.6755], ["O", 0.6823, 0.4543, 0.4964], ["O", 0.5087, 0.9144, 0.117], ["O", 0.755, 0.5616, 0.8993], ["Ti", 0.3978, 0.3163, 0.7081], ["Be", 0.6866, 0.1093, 0.844], ["O", 0.3646, 0.7236, 0.7409], ["O", 0.8135, 0.084, 0.9001], ["O", 0.1704, 0.7982, 0.8888], ["O", 0.8129, 0.2755, 0.0823], ["O", 0.8735, 0.8243, 0.9267], ["Ti", 0.4357, 0.1324, 0.8834], ["O", 0.5193, 0.578, 0.6243], ["Be", 0.8811, 0.3583, 0.1898], ["O", 0.9267, 0.3656, 0.8766], ["Ti", 0.5186, 0.0535, 0.5805], ["O", 0.0347, 0.1617, 0.0544], ["O", 0.7749, 0.4141, 0.7038], ["Ti", 0.128, 0.0512, 0.1659], ["O", 0.9023, 0.0184, 0.4893], ["O", 0.5218, 0.4554, 0.312], ["O", 0.2504, 0.2988, 0.6019], ["Ti", 0.9824, 0.1497, 0.8926], ["O", 0.2456, 0.545, 0.2219], ["Ti", 0.8077, 0.0876, 0.6154], ["O", 0.9145, 0.1991, 0.7014], ["N", 0.6024, 0.2184, 0.208], ["Be", 0.2401, 0.344, 0.4656], ["O", 0.4319, 0.1357, 0.7124], ["Ti", 0.5207, 0.4817, 0.4783], ["O", 0.6606, 0.001, 0.4911], ["O", 0.5647, 0.3748, 0.749], ["N", 0.7593, 0.0461, 0.2441], ["N", 0.3832, 0.2938, 0.8823], ["O", 0.446, 0.6697, 0.1695], ["O", 0.4109, 0.4332, 0.09], ["O", 0.6955, 0.7112, 0.1074], ["Ti", 0.1257, 0.732, 0.7113], ["Be", 0.6743, 0.8309, 0.6781], ["Ti", 0.9866, 0.3724, 0.3844], ["Be", 0.2855, 0.1729, 0.279], ["O", 0.0462, 0.0586, 0.319], ["Be", 0.2236, 0.9854, 0.5831], ["O", 0.4979, 0.1189, 0.4096], ["N", 0.1201, 0.2406, 0.8168], ["Ti", 0.382, 0.8867, 0.7291], ["O", 0.978, 0.7648, 0.6501], ["O", 0.6782, 0.713, 0.7616], ["O", 0.274, 0.7785, 0.3704], ["Ti", 0.389, 0.4755, 0.9238], ["Be", 0.2566, 0.9017, 0.945], ["O", 0.0633, 0.6298, 0.2887], ["N", 0.8917, 0.5169, 0.1171], ["Ti", 0.7027, 0.143, 0.1002], ["O", 0.1836, 0.9416, 0.0555], ["O", 0.0119, 0.9904, 0.868]]}, "run_times": ["r²SCAN and HSE06 on the channel's crystal in our DFT code (8 atoms): 8 s on 16 vCPUs (Intel Xeon).", "melt, quench and vibrations of the glass with PET-MAD, 6 runs (118 atoms): 3,501 to 4,304 s each on 4 vCPUs (AMD EPYC).", "r²SCAN relaxation of the glass in our DFT code, 6 runs (118 atoms): 172 to 465 s each on 16 vCPUs (AMD EPYC, Intel Xeon).", "levels of the glass in our DFT code, once with HSE06 and twice with dielectric-dependent PBE0, 6 runs (118 atoms): 264 to 665 s each on 16 vCPUs (AMD EPYC, Intel Xeon).", "melt and quench of the insulator on the channel with PET-MAD, 10 runs (289 atoms): 731 to 1,767 s each on 16 vCPUs (AMD EPYC, Intel Xeon).", "r²SCAN relaxation of the stack in our DFT code, 10 runs (385 atoms): 224 to 395 s each on 16 vCPUs (Intel Xeon)."]}